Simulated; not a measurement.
{"formula": "La2WO6", "space_group": "P2_12_12_1", "property": "point defect", "of": {"defect": "W on La's site", "site": ["La", "4a", 0.0676, 0.0844, 0.9154]}, "method": {"name": "HSE06 supercell at one k-point, with the atoms held where r²SCAN left them after a search in PBEsol, and corrected for its size", "program": "VASP 6.6.1, with our DFT code for the band gap and the permittivities, and pydefect 0.10.1 for the correction"}, "notes": ["Where W has a partly filled d or f shell, its levels are less sure, since its structures and spins come from semilocal functionals, and a hybrid too can misplace such a shell.", "Only the nearest neighbours are listed, so longer bonds may be left out.", "The remaining notes are on the crystal's structure and ground state.", "In a wide-gap oxide of Ti, V, Nb, Ta, Mo or W, the gap in r²SCAN is typically 0 to 15% below the measured edge of absorption, by our tests."], "caution": "Some of these results are doubtful; see the notes after them.", "values": {"host_band_gap_eV": 4.75, "stable_charges": null, "transition_levels": [{"charges": "+3/0", "above_valence_band_eV": 3.41, "below_conduction_band_eV": 1.33}, {"charges": "0/-2", "above_valence_band_eV": null, "below_conduction_band_eV": null}, {"charges": "-2/-3", "above_valence_band_eV": 4.1, "below_conduction_band_eV": 0.65}]}, "structure": {"cell": {"a": 7.517, "b": 10.39, "c": 12.809}, "sites": [["La", "4a", 0.02, 0.2229, 0.4131], ["La", "4a", 0.0676, 0.0844, 0.9154], ["La", "4a", 0.2367, 0.0476, 0.1739], ["La", "4a", 0.2387, 0.5544, 0.3657], ["W", "4a", 0.0353, 0.3778, 0.1308], ["W", "4a", 0.051, 0.7287, 0.819], ["O", "4a", 0.0011, 0.2928, 0.8162], ["O", "4a", 0.0227, 0.5576, 0.7701], ["O", "4a", 0.0256, 0.2033, 0.081], ["O", "4a", 0.0286, 0.9433, 0.0704], ["O", "4a", 0.0496, 0.5451, 0.2069], ["O", "4a", 0.0986, 0.9474, 0.4814], ["O", "4a", 0.1514, 0.2485, 0.6107], ["O", "4a", 0.1746, 0.6571, 0.9351], ["O", "4a", 0.1747, 0.3042, 0.2485], ["O", "4a", 0.1768, 0.8821, 0.8505], ["O", "4a", 0.1788, 0.8518, 0.2943], ["O", "4a", 0.2509, 0.5897, 0.5556]], "relaxed_in": "r²SCAN", "starting_structure": "a calculated one from the Materials Project"}, "ground_state": {"method": "r²SCAN", "program": "our DFT code", "energy_above_hull_meV_per_atom": 7, "magnetic_order": "none"}, "notes_on_the_results": {"notes": ["Charges from +3 to −3 were calculated, in a supercell of 144 atoms whose images lie 12.8 Å apart. There, at one mean-value k-point, away from Γ, VASP relaxed 32 defect structures with PBEsol, and then, with r²SCAN, the best at each charge that the defect held. A relaxation stops, often at its first step in the second functional, once it is predicted to gain under 4 meV more in the first or 8 meV in the second, and that gain is counted. One that runs out of steps may have up to 50 meV left. The size correction (after Kumagai and Oba) uses a static permittivity of 28 to 48 by axis. Of three sites it is on the one that is lowest at a charge of +3, by 0.83 and 1.25 eV in PBEsol. Its other charges were started only there, and on another site its levels may differ. Of the four sites that La has, only three were calculated.", "VASP then ran HSE06 on seven of the defect's structures and on the perfect cell, with the atoms held. Those are the states that were stable in r²SCAN or might become so, with any other spin that lay lowest in PBEsol but that neither of the two could hold, and the hybrid hasn't tested any other charge. The valence-band top is the perfect cell's highest level, moved by r²SCAN's step from its k-point to the true top, and the gap of 4.7 eV is HSE06's by our DFT code. These values leave out spin–orbit coupling, which narrows the ground state's gap by 0.09 eV.", "At a charge of −1 it was run only without spin, between two states that have spin. So a lower state there may have been missed, and the level that skips it isn't settled.", "As the Fermi level rises through the gap, the defect's charge seems to go from +3 to 0, then −2, then −3. (+3/0) lies 3.41 eV above the valence-band top and 1.33 eV below the conduction-band bottom. It takes more than one electron at once, but there the charge +2 lies 0.07 eV higher and +1 lies 0.02 eV higher, so near that a negative U isn't shown. (0/−2) isn't settled, and came out 3.72 eV above the valence-band top and 1.03 eV below the conduction-band bottom. It takes more than one electron at once, but there the charge −1 lies 0.04 eV higher, so near that a negative U isn't shown. (−2/−3) lies 4.10 eV above the valence-band top and 0.65 eV below the conduction-band bottom.", "Counting from the valence-band top, the study from r²SCAN's energies, in the same gap, has (+3/+1) at 3.47 eV; (+1/0) at 3.49 eV; (0/−2) at 3.67 eV; (−2/−3) at 4.12 eV.", "At a charge of +3, it has 6 O at 1.81 to 2.20 Å, where La had 8 O at 2.40 to 2.67 Å (of which 2 O are now 2.76 to 3.15 Å away), and 2 O atoms have moved 1.0 to 1.1 Å towards the defect's site. At a charge of 0, with one unpaired electron and 66% of the atoms' spin on one W, it has 5 O at 1.94 to 2.06 Å, where La had 8 O at 2.40 to 2.67 Å (of which 3 O are now 2.94 to 3.74 Å away), and lies 0.8 Å off the site, and 3 O atoms have moved 0.7 to 0.8 Å towards the defect's site. At a charge of −2, with one unpaired electron and 72% of the atoms' spin on one W, it has 4 O at 1.95 to 2.07 Å, where La had 8 O at 2.40 to 2.67 Å (of which 4 O are now 3.51 to 3.72 Å away), and lies 1.4 Å off the site. At a charge of −3, it has 4 O at 1.97 to 2.05 Å and 1 W at 2.30 Å, where La had 8 O at 2.40 to 2.67 Å (of which 4 O are now 3.57 to 3.71 Å away), and lies 1.4 Å off the site, and one O atom has moved 0.8 Å away from the defect's site.", "At a charge of −1, HSE06 leaves a force of 0.8 eV/Å, net of any in the perfect cell, on an atom of a localised state that misses being stable by 0.04 eV, so that state might gain up to some tenths of an eV by relaxing.", "In the study in r²SCAN, the last electron at a charge of −3 is bound hardly more deeply, if at all, than one that traps itself in the perfect crystal, which gains 0.84 eV with its self-interaction avoided. So it may belong or pass to the host, and that charge may not be stable. In such a compound of W, HSE06's gap may be too wide as well as too narrow, and the levels' depths err with it.", "The remaining notes are on the crystal's structure and ground state.", "The crystal lies 7 meV per atom above another structure of this formula, one from the Materials Project in space group P2_12_12_1 too but with its atoms arranged differently."], "on_the_method": {"known_error": "This sort of defect wasn't checked systematically, but donors' levels deeper than 0.1 eV were 0.3 eV from measured ones on average, and anion vacancies' 0.5 eV."}}, "run_times": {"this_property": ["Our DFT code, r²SCAN single point (72 atoms, 12 k-points): 78 s on 4 vCPUs (Intel Xeon Platinum 8259CL).", "Our DFT code, HSE06 single point with band energies (72 atoms, 4 k-points, bands at 5 k-points): 13 min on 32 vCPUs (AMD EPYC).", "Our DFT code, r²SCAN single point with band energies (72 atoms, 24 k-points, bands at 4 k-points): 2.6 min on 4 vCPUs (Intel Xeon 6975P-C).", "Our DFT code, r²SCAN DFPT Γ-point phonons, permittivity and Born charges with their ground state (72 atoms, 12 k-points, further k-points of its own for the field's response): 10 min on 16 vCPUs (AMD EPYC).", "pydefect, finite-size charge corrections, 40 runs: 2 to 4 s each on 4 vCPUs, summing to 99 s.", "Its runs, timed or not, include those on the perfect crystal, and the semilocal search for the defect's structures."]}}